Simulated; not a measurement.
{"formula": "Y2Al3Sn4", "space_group": "Cmce", "property": "electric field gradients and quadrupole couplings", "method": {"name": "r²SCAN", "program": "dft", "known_error": "In our tests on 74 crystals, 83 quadrupole couplings of various elements lay typically 10% from the measured ones, and within 25% four times in five, though small ones can be far off."}, "notes": ["The gradients are for atoms at rest. Vzz is the tensor's principal value of largest size. A coupling is the size of eQVzz/h, for the isotope's tabulated quadrupole moment Q (Stone, IAEA, INDC(NDS)-0833, 2021). A site's number counts its element's sites in the structure's order.", "Spin–orbit coupling is left out, which can move the gradients at and beside Sn. In our tests it moved some heavy elements' by next to nothing, and Bi's in Bi₂Se₃ by over half."], "caution": "Some of these results are doubtful; see the notes after them.", "values": {"sites": {"Y": {"Vzz_1e21_V_per_m2": -2.56, "asymmetry": 0.43}, "Al1": {"Vzz_1e21_V_per_m2": 1.47, "asymmetry": 0.98, "isotope": "27Al", "quadrupole_coupling_size_MHz": 5.22, "highest_NQR_line_MHz": 1.38}, "Al2": {"Vzz_1e21_V_per_m2": -1.96, "asymmetry": 0.99, "isotope": "27Al", "quadrupole_coupling_size_MHz": 6.95, "highest_NQR_line_MHz": 1.84}, "Sn1": {"Vzz_1e21_V_per_m2": 13.2, "asymmetry": 0.01}, "Sn2": {"Vzz_1e21_V_per_m2": 11.8, "asymmetry": 0.46}}}, "structure": {"cell": {"a": 6.344, "b": 15.449, "c": 8.605}, "sites": [["Y", "8f", 0, 0.1181, 0.4237], ["Al", "4a", 0, 0, 0], ["Al", "8e", 0.25, 0.2802, 0.25], ["Sn", "8e", 0.25, 0.4566, 0.25], ["Sn", "8f", 0, 0.1836, 0.0513]], "relaxed_in": "r²SCAN", "starting_structure": "a guess, made by putting other elements into a known structure and scaling its cell"}, "ground_state": {"method": "r²SCAN", "program": "dft", "energy_above_hull_meV_per_atom": 127, "magnetic_order": "none"}, "notes_on_the_results": {"notes": ["By Löwdin's projections, Al1's p orbital along the axis of Vzz holds 0.65 electrons, and the two across it 0.71 each on average; Al2's p orbital along the axis of Vzz holds 0.77 electrons, and the two across it 0.66 each on average. These counts move charge from anions to cations, so they compare only between sites with like neighbours, and to about 0.03 electron. In our tests an imbalance of under 0.2 electron followed the gradient poorly.", "At Y, Sn1 and Sn2, a coarser mesh of k-points may change the gradient by up to a quarter, or by 0.04 × 10²¹ V/m² where it is small.", "Where the asymmetry is near 1, Vzz's sign and axis say little."]}, "run_times": {"this_property": ["r²SCAN single point with electric field gradients, 2 runs (18 atoms): 12 s (240 k-points) and 21 s (480 k-points) on 16 vCPUs (AMD EPYC).", "r²SCAN single point (18 atoms, 240 k-points): 18 s on 16 vCPUs (AMD EPYC).", "Together these used 14 vCPU-minutes."]}}